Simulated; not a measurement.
{"formula": "Hf3Pd4Sb4", "space_group": "I-42m", "property": "band gap under pressure", "method": {"name": "r²SCAN, from cells of slightly less and more volume with the shape and atoms relaxed, at 0 K", "program": "dft", "known_error": "In our tests of r²SCAN on nine mostly stiff crystals without moments, the gap's dE/d ln V was on average 1.0 eV from the measured one and its dE/dP 7 meV per GPa, though a soft crystal's error per GPa can be many times that."}, "notes": ["The slopes leave out spin–orbit coupling, which can change them."], "caution": "The crystal's structure or ground state is in some doubt; see the notes after the results.", "values": {"gap_slope_with_pressure_meV_per_GPa": 15.7, "gap_slope_with_log_volume_eV": -1.81, "least_direct_gap_slope_with_log_volume_eV": -1.0, "hydrostatic_bulk_modulus_GPa": 115}, "structure": {"cell": {"a": 6.326, "c": 12.442}, "sites": [["Hf", "2a", 0, 0, 0], ["Hf", "4d", 0, 0.5, 0.25], ["Pd", "8i", 0.2393, 0.2393, 0.1292], ["Sb", "4c", 0, 0.5, 0], ["Sb", "4e", 0, 0, 0.2608]], "relaxed_in": "r²SCAN", "starting_structure": "a calculated one from the Open Quantum Materials Database"}, "ground_state": {"method": "r²SCAN", "program": "dft", "energy_above_hull_meV_per_atom": 0, "band_gap_eV": 0.67, "band_gap_with_spin_orbit_eV": 0.67, "magnetic_order": "none"}, "notes_on_the_results": {"notes": ["With 2% less and more volume (steps of 0.02 in ln V), and the shape and atoms relaxed, the pressure changes by +2.42 and −2.19 GPa, which is a bulk modulus of 115 GPa. Each 1% of volume changes a by 0.33% and c by 0.34%.", "The r²SCAN gap changes by +35 meV when squeezed and by −37 meV when stretched, so dE/d ln V is −1.81 eV and dE/dP is 15.7 meV per GPa.", "The least direct gap changes by +19 meV when squeezed and by −21 meV when stretched, so its dE/d ln V is −1.00 eV and its dE/dP is 8.7 meV per GPa.", "The remaining notes are on the crystal's structure and ground state.", "Without spin–orbit coupling, a narrow gap in r²SCAN of a compound of Sb, Te, Hg or Tl can be too wide as well as too narrow."]}, "run_times": {"this_property": ["r²SCAN relaxation in a fixed cell, 5 runs (11 atoms, 147 k-points): from 12 s (1 step) to 18 s (3 steps) on 16 vCPUs (AMD EPYC), summing to 77 s.", "r²SCAN single point with band energies, 3 runs (11 atoms, 5×5×5 k-mesh, bands at 33 k-points): 27 to 39 s each on 4 vCPUs (AMD EPYC), summing to 96 s.", "Together these used 27 vCPU-minutes."]}}